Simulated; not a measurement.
{"formula": "RbMg(CO3)2", "space_group": "C2/c", "property": "plasma frequency and Fermi velocity", "method": {"name": "r²SCAN", "program": "The DFT code and BoltzTraP2 26.3.1", "known_error": "In our tests on 28 metals, its plasma frequencies missed the measured ones by 13% in the median and were mostly too high, most of all in the magnets Fe and FeSn, at 1.7 and 2.6 times the measured."}, "notes": ["BoltzTraP2 interpolated the bands from 608 irreducible k-points. The sums over the Fermi surface are at 300 K, without spin–orbit coupling. The plasma frequency is Drude's, unscreened. All electrons are taken to have one mean free path λ, which isn't calculated. Correlations that make electrons heavier are left out.", "These are the figures of the magnetic order that is given, and can change much with that order.", "The remaining notes are on the crystal's structure and ground state.", "r²SCAN can give a metal moments that are too large, or that the real one lacks, and can choose the wrong order."], "caution": "Some of these results are doubtful; see the notes after them.", "structure": {"cell": {"a": 8.516, "b": 9.524, "c": 6.983, "beta": 109.77}, "sites": [["Rb", "4e", 0, 0.1054, 0.25], ["Mg", "4e", 0, 0.6675, 0.25], ["C", "8f", 0.2025, 0.394, 0.1968], ["O", "8f", 0.0874, 0.3319, 0.0559], ["O", "8f", 0.1588, 0.1678, 0.7161], ["O", "8f", 0.1795, 0.4828, 0.7528]], "relaxed_in": "r²SCAN", "starting_structure": "a calculated one from the Alexandria database"}, "values": {"plasma_frequency_eV": 0.25, "rms_fermi_velocity_1e5_m_per_s": 0.68, "resistivity_times_mean_free_path_1e-16_ohm_m2": 614, "lowest_plasma_frequency_eV": 0.13, "highest_plasma_frequency_eV": 0.29, "resistivity_times_mean_free_path_along_best_axis_1e-16_ohm_m2": 462, "resistivity_times_mean_free_path_along_worst_axis_1e-16_ohm_m2": null, "spin_polarisation_of_current_percent": -100}, "ground_state": {"method": "r²SCAN", "program": "dft", "energy_above_hull_meV_per_atom": 77, "magnetic_order": "ferromagnetic", "kind_of_order_is_decided_in_this_method": false}, "notes_on_the_results": {"notes": ["The plasma frequency is 0.29 eV at 6° from the normal to the bc plane, 0.28 along b and 0.13 at 6° from c, with a root mean square of 0.25.", "The resistivity times λ is 462 × 10⁻¹⁶ Ω m² normal to the bc plane, 469 along b and 1700 along c, with a harmonic mean of 614. A product of over 999 isn't given as a value, since it is only rough, and the k-mesh's noise can make it far too low.", "The mean plasma frequency is 0.00 eV for the majority spin and 0.25 eV for the minority spin, which add in squares. In these sums the two spins have 0.00 and 0.07 states per eV and atom. With one relaxation time, the current's spin polarisation is 100%, in favour of the minority spin.", "A plasma frequency under 0.2 eV may be mostly the k-mesh's noise.", "In this method it has few carriers, whose number rests on a slight overlap of the bands, so these figures are only rough.", "The remaining notes are on the crystal's structure and ground state.", "The magnetic order is undecided, since a rougher run with opposed spins, which are slight within the atomic spheres, ended near or below parallel spins and wasn't followed up.", "The crystal's carriers and moments are those of holes in its anions' p bands. A functional without exact exchange spreads such holes too far, and so can a hybrid on the same symmetric structure. A real crystal would probably trap them, on single anions or in bonds between two, and not be a magnetic metal."]}, "run_times": {"this_property": ["r²SCAN single point with band energies, 5 runs (20 atoms, 360 k-points, spin-polarised): from 40 s (bands at 84 k-points) to 78 s (bands at 320 k-points) on 16 vCPUs (Intel Xeon), summing to 4.8 min.", "BoltzTraP2, band interpolation and Boltzmann transport, 3 runs (20 atoms, 4 bands): from 2 s (84 irreducible k-points) to 2 s (608 irreducible k-points) on 4 vCPUs (AMD EPYC), summing to 6 s.", "Together these used 77 vCPU-minutes."]}}